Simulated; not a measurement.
{"formula": "CaPdAgIn", "space_group": "F-43m", "property": "orbital make-up of the electronic states", "method": {"name": "r²SCAN, with Löwdin's projections of the states", "program": "our DFT code", "known_error": "In our tests on 61 crystals, our DFT code and VASP agreed within 0.05 eV on a centre and 1 point on a share nine times in ten, but another choice of orbitals often changes a share by 10 to 60% of itself, and typically moves a centre by 0.1 eV, or by 0.3 for an early metal's d and 0.7 for a metal's p."}, "notes": ["Our DFT code projects the states on free atoms' orbitals, made orthogonal by Löwdin's method, and our own script averages over energy, so counts and shares are approximate.", "A shell's centre is the mean energy of the middle 80% of its filled states, over all its element's atoms, and its marks are the means around their 10% and 90% points. Its count includes its share of the bonds, so a formally empty shell has one too.", "Energies are from the Fermi level, and states are counted down to −12 eV, or −17 for In 5s and In 5p. A shell may have gaps between its marks, so its centre is a mean and needn't be a level. Weight in a distant band can pull a mark far out, and the centre too.", "Densities of states are of both spins, and are converged to about 5%, except beside narrow peaks and in dips. Those at the Fermi level are averaged over about 0.1 eV, so beside a steep edge they take in its tail.", "The rest of the states lies in shells that aren't named, such as most elements' outer s, or in no orbital, as between the atoms. Most metals' empty p shells aren't projected on, so their neighbours' counts and shares take in part of that weight.", "The empty d shell of Ca is projected on for the shares, and not for the counts.", "The d shell of Ca is wide enough to take in part of the neighbours' states, so its weight at the Fermi level can be too high.", "These states are calculated without spin–orbit coupling, which would split In 5p."], "structure": {"cell": {"a": 6.86}, "sites": [["Ca", "4a", 0, 0, 0], ["Pd", "4c", 0.25, 0.25, 0.25], ["Ag", "4d", 0.75, 0.75, 0.75], ["In", "4b", 0.5, 0.5, 0.5]], "relaxed_in": "r²SCAN", "starting_structure": "a calculated one from the Alexandria database"}, "values": {"filled_shells": {"Pd 4d": {"electrons_per_atom": 9.5, "centre_eV": -2.72, "lower_mark_eV": -3.6, "upper_mark_eV": -1.9}, "Ag 4d": {"electrons_per_atom": 9.8, "centre_eV": -5.2, "lower_mark_eV": -5.6, "upper_mark_eV": -4.5}, "In 5s": {"electrons_per_atom": 1.4, "centre_eV": -5.68, "lower_mark_eV": -7.3, "upper_mark_eV": -1.3}, "In 5p": {"electrons_per_atom": 2.7, "centre_eV": -2.33, "lower_mark_eV": -5.1, "upper_mark_eV": -0.3}}, "states_at_the_fermi_level_per_eV_per_atom": 0.4, "mean_states_per_eV_per_atom_in_ranges_from_the_fermi_level": {"−1.5 to 0 eV": 0.44, "−0.3 to 0 eV": 0.42, "0 to 0.3 eV": 0.39, "0 to 1.5 eV": 0.36}, "shares_at_the_fermi_level_percent": {"In 5p": 43, "Ca 3d": 21, "Pd 4d": 13, "In 5s": 4, "Ag 4d": 3, "the rest": 15}, "states_at_the_fermi_level_per_eV_per_atom_of_its_element": {"Ca 3d": 0.34, "Pd 4d": 0.21, "Ag 4d": 0.047, "In 5s": 0.066, "In 5p": 0.7}}, "ground_state": {"method": "r²SCAN", "program": "our DFT code", "energy_above_hull_meV_per_atom": 89, "magnetic_order": "none"}, "notes_on_the_results": {"notes": ["Within 1.5 eV of the Fermi level the density of states, per eV and atom and averaged over about 0.1 eV, is highest (0.46) at −0.60 eV. Within 1.5 eV of the Fermi level it is lowest (0.27) at the upper end of that range."]}, "run_times": {"this_property": ["Our DFT code, r²SCAN single point with density of states, 2 runs (4 atoms, 9×9×9 k-mesh, 17×17×17 k-mesh for the density of states): 17 to 22 s each on 4 vCPUs (AMD EPYC).", "Of these, the runs added for the analysis of the shells (methods run: r²SCAN) used 88 vCPU-seconds.", "Of these, the runs added for the analysis of the Fermi level (methods run: r²SCAN) used 68 vCPU-seconds.", "A calculation may also rest on runs that weren't added for it."]}}